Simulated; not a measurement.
{"material": "amorphous SiO₂/largely crystalline HfO₂ with an oxide layer of 75% Ti and 25% Mg", "family": "dipole layers between amorphous silica and largely crystalline hafnia", "design": {"dopant": "Mg", "codopant": "Ti", "share": 75}, "added_cations_1e14_per_cm2": {"Mg": 1.81, "Ti": 5.44}, "method": "Learned potentials made this structure. NEP89 quenched the two films, and PET-MAD relaxed them, and then, with every mass set to 25 u, melted the middle of the stack at 5000 K, held it at 3200 K for 4.5 ps, cooled it to 1400 K in 9 ps and then to 100 K, and relaxed it. r²SCAN at 500 eV (PAW, Γ point, dipole correction) then relaxed it for up to 12 steps, towards 0.12 eV/Å. Atoms tagged 0 stayed where the potentials put them, and those tagged 2 moved as one body. The undoped stacks' and crystalline oxides' values were calculated beforehand in the DFT code, with the same PAW files. A threshold shift is the vacuum step of a blank, which is the same stack with a layer of HfO₂, less this stack's.", "check_against_measurements": "This method missed its check: for six elements, differences between mean shifts were 0.32 V off, where 0.25 was allowed and predicting no change gives 0.44. That supports a large change's direction, and not its size. The other quantities are unchecked. Measured with Ti alone, in other stacks: about +0.25 V for 1 nm of its oxide (Maeng et al., Applied Physics Letters 96, 082905, 2010).", "limits": "There is no silicon channel, gate metal or fixed charge, and the layer was put at the interface by hand. The potentials have no explicit long-range electrostatics. PET-MAD's energies favour large dipoles more than r²SCAN's do, so it probably exaggerates differences between layers. The slab's free faces can set its gap. The melt's height is fixed by an assumed volume for each oxide, which the added thickness mostly repeats.", "note": "This is one small glass. Its step scatters from glass to glass by 0.6 to 1.2 V, depending on the layer, so only the mean of many is a prediction. A state's shares are as the DFT code divides it among the atoms, and another division would give other shares.", "zero_of_the_shifts": "The blank only adds HfO₂ to HfO₂, which should shift nothing, yet its vacuum step lies 0.26 ± 0.05 V from that of the stack with no layer, for an unknown cause. So the zero of these shifts is unsure by about that much, and those from the blank were mostly more negative than the measured ones. This layer's mean shift is negative from the blank and positive from the stack with no layer, so the calculation doesn't show which way it moves a threshold.", "threshold_shift_of_all_cells_V": {"mean": -0.209, "standard_error": 0.064, "cells": 125, "mean_from_the_stack_with_no_layer": 0.057}, "r2SCAN": {"vacuum_step_hafnia_less_silica_eV": -1.617, "slab_gap_eV": 2.332, "highest_filled_state_shares": {"O": 0.94, "Si": 0.04, "Hf": 0.0, "Mg": 0.01, "Ti": 0.01}, "lowest_empty_state_shares": {"O": 0.18, "Si": 0.01, "Hf": 0.02, "Mg": 0.0, "Ti": 0.79}, "threshold_shift_V": -0.023, "largest_force_left_eV_per_angstrom": 0.319, "dopants": {"Mg": {"effective_coordination_number": 4.93, "oxygen_bond_angstrom": 2.036, "share_of_its_oxygens_on_Si": 0.45, "share_of_its_oxygens_on_Hf": 0.36}, "Ti": {"effective_coordination_number": 3.89, "oxygen_bond_angstrom": 1.844, "share_of_its_oxygens_on_Si": 0.24, "share_of_its_oxygens_on_Hf": 0.52}}, "Si_O_Si_bridges": 43, "oxygens_on_one_Si": 10, "O_O_bonds": 0}, "HSE06_on_that_structure": {"vacuum_step_hafnia_less_silica_eV": -1.789, "slab_gap_eV": 3.629}, "structure_from_the_learned_potentials": {"cell_angstrom": [10.5, 10.5, 29.0], "elements": "O O Si O Si O Si O O O O Si O Si O O Si O O O O O O Si O O O O Si O O O Si Si Si O O Si O O Si O Si O O Si Si O O Si O Si Si O Si Si O O O O O O O O O O O Si O O Si Si O O Hf Hf O O O Hf Hf O O O O Hf Hf O Hf O Hf Hf O O O O O O O Hf Hf O O O O O O O O O Hf Hf O O O Hf Hf O O Hf O Hf O O O O Hf O Hf Hf O Hf Hf O O O O O Hf O Hf O O O Mg Ti O O O Ti O O Ti O O O O O Mg O Ti O Ti O O Ti", "tags": "0000110011101101010100000011000010000101101100111010111101000110010010101112212211121221222121112122111121111221121212222122211122211222121212211111111111111111111111", "positions_angstrom": [[2.664, 7.051, 7.649], [5.564, 3.476, 8.12], [6.219, 0.589, 7.15], [2.446, 10.055, 9.06], [3.699, 3.83, 12.09], [7.125, 10.046, 10.428], [6.163, 3.412, 6.62], [1.375, 8.033, 5.616], [7.41, 8.468, 12.715], [7.25, 6.611, 10.408], [10.059, 7.307, 12.315], [8.824, 4.387, 7.438], [3.294, 5.404, 12.095], [2.89, 0.885, 15.146], [7.292, 1.156, 8.262], [1.63, 6.761, 10.846], [5.41, 6.345, 6.126], [4.04, 7.042, 10.046], [6.736, 7.254, 5.817], [9.625, 0.078, 9.339], [0.376, 8.959, 7.867], [8.032, 5.595, 8.118], [9.531, 3.603, 8.678], [0.558, 3.048, 8.7], [3.46, 4.846, 8.698], [6.916, 9.828, 6.416], [2.013, 0.096, 16.259], [4.478, 1.135, 15.613], [0.179, 8.973, 6.269], [4.008, 6.889, 5.432], [3.392, 2.081, 8.72], [5.607, 4.732, 5.802], [0.824, 2.978, 11.757], [7.649, 8.38, 6.608], [3.836, 6.4, 8.576], [9.908, 4.815, 6.297], [5.872, 1.86, 6.153], [6.908, 9.866, 12.038], [5.21, 6.528, 7.725], [0.619, 9.08, 10.594], [8.634, 1.811, 12.212], [7.77, 8.082, 8.218], [3.151, 6.849, 11.401], [9.734, 6.982, 9.691], [9.162, 8.438, 5.97], [3.307, 0.58, 8.098], [8.2, 6.831, 9.145], [10.293, 1.856, 12.3], [7.9, 2.869, 13.073], [0.934, 4.253, 6.192], [2.33, 2.959, 12.322], [4.21, 3.451, 8.984], [8.105, 0.632, 9.602], [3.025, 10.458, 13.783], [0.654, 9.862, 9.178], [4.07, 9.265, 13.364], [0.987, 2.714, 5.57], [4.419, 3.46, 10.65], [1.383, 4.032, 7.721], [1.86, 5.415, 5.558], [4.829, 0.07, 7.846], [1.077, 2.818, 10.164], [8.251, 1.88, 10.619], [2.594, 0.757, 6.643], [7.766, 3.491, 6.638], [9.752, 0.113, 15.044], [0.278, 0.039, 5.763], [2.464, 6.873, 6.029], [5.352, 9.952, 12.567], [0.528, 1.597, 7.952], [0.233, 7.54, 10.844], [1.073, 1.298, 6.422], [3.18, 5.17, 15.824], [7.654, 2.995, 18.967], [5.993, 1.663, 19.252], [2.499, 8.733, 23.147], [1.029, 8.736, 21.754], [10.166, 10.41, 19.948], [8.999, 8.744, 21.546], [2.501, 1.731, 23.147], [7.394, 7.147, 17.068], [4.051, 1.525, 18.44], [2.646, 4.191, 19.062], [1.353, 10.484, 23.568], [7.182, 10.341, 15.245], [2.5, 5.229, 23.145], [10.417, 3.482, 22.031], [7.635, 0.436, 19.695], [7.754, 5.234, 23.131], [3.798, 6.982, 23.517], [5.163, 6.983, 22.041], [9.275, 1.783, 19.426], [3.797, 10.482, 23.522], [5.033, 3.386, 20.007], [7.099, 9.084, 17.761], [0.416, 5.407, 14.659], [9.0, 1.733, 21.549], [5.452, 6.682, 16.704], [1.032, 5.232, 21.748], [5.161, 10.483, 22.044], [9.277, 5.332, 19.204], [2.51, 2.457, 15.13], [9.393, 0.683, 17.659], [1.124, 1.666, 18.807], [3.746, 8.737, 21.561], [8.081, 0.309, 12.694], [5.117, 4.032, 17.499], [5.096, 10.319, 19.935], [3.188, 6.828, 18.323], [6.275, 8.734, 21.748], [5.164, 3.482, 22.041], [8.583, 9.162, 19.297], [1.839, 7.37, 16.277], [6.277, 1.731, 21.755], [0.126, 4.427, 11.978], [10.418, 6.983, 22.03], [4.062, 8.653, 19.412], [9.05, 6.986, 23.499], [6.607, 10.481, 23.566], [7.752, 8.734, 23.133], [9.003, 5.235, 21.546], [4.261, 3.463, 15.522], [1.353, 3.483, 23.568], [9.048, 10.486, 23.51], [3.749, 1.73, 21.561], [4.356, 8.997, 17.387], [0.869, 10.445, 17.841], [3.422, 8.1, 12.417], [7.755, 1.732, 23.137], [10.415, 10.486, 22.034], [3.797, 3.479, 23.517], [2.812, 2.336, 19.615], [5.735, 10.318, 16.515], [6.277, 5.234, 21.747], [6.608, 3.487, 23.562], [1.356, 6.98, 23.562], [0.081, 6.767, 19.938], [9.048, 3.485, 23.502], [1.164, 7.378, 18.401], [3.749, 5.229, 21.561], [4.356, 5.125, 18.999], [1.031, 1.734, 21.752], [6.609, 6.985, 23.561], [8.302, 7.6, 15.496], [6.591, 4.149, 13.477], [7.189, 6.669, 12.236], [7.988, 5.162, 17.521], [4.6, 3.537, 13.425], [10.2, 8.705, 17.941], [1.412, 5.603, 16.086], [0.309, 5.596, 17.659], [2.111, 9.165, 18.971], [10.003, 5.638, 13.117], [8.244, 5.49, 13.245], [4.459, 8.562, 14.831], [10.123, 3.594, 19.903], [5.786, 5.931, 12.772], [8.187, 7.129, 19.077], [8.533, 9.148, 14.316], [6.29, 3.778, 15.369], [8.599, 0.956, 15.96], [5.094, 6.969, 19.905], [7.194, 3.542, 16.951], [6.558, 1.452, 17.295], [8.626, 2.808, 16.155], [3.916, 7.498, 16.34]]}, "structure_after_r2SCAN": {"cell_angstrom": [10.5, 10.5, 29.0], "elements": "O O Si O Si O Si O O O O Si O Si O O Si O O O O O O Si O O O O Si O O O Si Si Si O O Si O O Si O Si O O Si Si O O Si O Si Si O Si Si O O O O O O O O O O O Si O O Si Si O O Hf Hf O O O Hf Hf O O O O Hf Hf O Hf O Hf Hf O O O O O O O Hf Hf O O O O O O O O O Hf Hf O O O Hf Hf O O Hf O Hf O O O O Hf O Hf Hf O Hf Hf O O O O O Hf O Hf O O O Mg Ti O O O Ti O O Ti O O O O O Mg O Ti O Ti O O Ti", "tags": "0000110011101101010100000011000010000101101100111010111101000110010010101112212211121221222121112122111121111221121212222122211122211222121212211111111111111111111111", "positions_angstrom": [[2.664, 7.051, 7.649], [5.564, 3.476, 8.12], [6.219, 0.589, 7.15], [2.446, 10.055, 9.06], [3.793, 3.809, 12.075], [7.241, 9.987, 10.322], [6.163, 3.412, 6.62], [1.375, 8.033, 5.616], [7.622, 8.334, 12.526], [7.044, 6.548, 10.298], [10.215, 7.403, 12.477], [8.824, 4.387, 7.438], [3.387, 5.385, 12.083], [3.357, 0.734, 15.032], [7.292, 1.156, 8.262], [1.62, 6.699, 10.855], [5.41, 6.345, 6.126], [4.022, 7.06, 10.026], [6.736, 7.254, 5.817], [9.7, 0.076, 9.333], [0.376, 8.959, 7.867], [8.032, 5.595, 8.118], [9.531, 3.603, 8.678], [0.558, 3.048, 8.7], [3.46, 4.846, 8.698], [6.916, 9.828, 6.416], [2.572, -0.172, 16.105], [4.985, 0.867, 15.328], [0.179, 8.973, 6.269], [4.008, 6.889, 5.432], [3.392, 2.081, 8.72], [5.607, 4.732, 5.802], [0.895, 3.098, 11.771], [7.649, 8.38, 6.608], [3.836, 6.4, 8.576], [9.908, 4.815, 6.297], [5.872, 1.86, 6.153], [7.127, 9.761, 11.924], [5.21, 6.528, 7.725], [0.648, 9.034, 10.591], [8.775, 1.73, 12.108], [7.77, 8.082, 8.218], [3.158, 6.807, 11.374], [9.608, 6.971, 9.881], [9.162, 8.438, 5.97], [3.307, 0.58, 8.098], [8.134, 6.821, 9.156], [10.404, 1.912, 12.244], [7.938, 2.662, 13.004], [0.934, 4.253, 6.192], [2.401, 2.996, 12.35], [4.21, 3.451, 8.984], [8.176, 0.618, 9.54], [3.304, 10.417, 13.61], [0.697, 9.828, 9.183], [4.288, 9.182, 13.21], [0.987, 2.714, 5.57], [4.473, 3.446, 10.626], [1.383, 4.032, 7.721], [1.86, 5.415, 5.558], [4.829, 0.07, 7.846], [1.117, 2.962, 10.168], [8.337, 1.871, 10.542], [2.594, 0.757, 6.643], [7.766, 3.491, 6.638], [10.287, -0.298, 14.679], [0.278, 0.039, 5.763], [2.464, 6.873, 6.029], [5.569, 9.836, 12.416], [0.528, 1.597, 7.952], [0.241, 7.516, 10.914], [1.073, 1.298, 6.422], [3.786, 5.16, 15.51], [8.238, 2.61, 18.588], [6.582, 1.261, 18.915], [3.114, 8.347, 22.856], [1.644, 8.35, 21.462], [10.736, 10.018, 19.644], [9.614, 8.358, 21.255], [3.116, 1.345, 22.855], [8.114, 6.77, 16.626], [4.634, 1.143, 18.137], [3.139, 3.782, 18.961], [1.968, 10.098, 23.276], [7.738, 9.823, 14.964], [3.115, 4.843, 22.853], [11.032, 3.096, 21.74], [8.227, 0.049, 19.359], [8.369, 4.848, 22.84], [4.413, 6.596, 23.225], [5.778, 6.597, 21.75], [9.856, 1.399, 19.122], [4.412, 10.096, 23.231], [5.648, 2.975, 19.722], [7.79, 8.649, 17.374], [0.715, 5.13, 14.572], [9.615, 1.347, 21.258], [6.184, 6.489, 16.093], [1.647, 4.846, 21.457], [5.776, 10.097, 21.752], [9.879, 4.947, 18.884], [2.977, 2.3, 15.217], [10.012, 0.358, 17.321], [1.691, 1.281, 18.59], [4.36, 8.351, 21.27], [8.368, 0.163, 12.511], [5.487, 3.873, 17.306], [5.697, 9.942, 19.646], [3.781, 6.436, 18.038], [6.89, 8.348, 21.456], [5.779, 3.096, 21.749], [9.143, 8.733, 18.993], [2.271, 7.117, 16.06], [6.892, 1.345, 21.463], [0.215, 4.543, 12.091], [11.034, 6.597, 21.738], [4.669, 8.291, 19.106], [9.665, 6.6, 23.208], [7.222, 10.095, 23.274], [8.367, 8.348, 22.841], [9.618, 4.849, 21.255], [4.719, 3.336, 15.438], [1.968, 3.097, 23.276], [9.664, 10.1, 23.218], [4.364, 1.344, 21.269], [5.001, 8.582, 17.126], [1.418, 10.066, 17.636], [3.48, 8.057, 12.364], [8.37, 1.346, 22.846], [11.03, 10.1, 21.743], [4.412, 3.093, 23.225], [3.397, 1.912, 19.359], [6.197, 9.95, 16.116], [6.892, 4.848, 21.455], [7.223, 3.101, 23.271], [1.971, 6.594, 23.271], [0.656, 6.385, 19.656], [9.663, 3.099, 23.211], [1.768, 7.032, 18.152], [4.364, 4.843, 21.269], [4.824, 4.77, 18.93], [1.646, 1.348, 21.46], [7.224, 6.599, 23.269], [9.116, 7.026, 14.978], [6.747, 4.037, 13.288], [7.183, 6.564, 12.117], [8.64, 4.784, 17.13], [4.798, 3.458, 13.315], [10.757, 8.31, 17.682], [1.905, 5.365, 15.808], [0.94, 5.215, 17.421], [2.707, 8.794, 18.728], [10.024, 5.707, 13.302], [8.306, 5.338, 12.95], [4.814, 8.458, 14.621], [10.676, 3.211, 19.612], [5.82, 5.907, 12.835], [8.759, 6.704, 18.728], [9.164, 8.746, 13.842], [6.729, 3.54, 15.196], [9.138, 0.49, 15.637], [5.683, 6.614, 19.639], [7.822, 3.145, 16.604], [7.096, 1.05, 16.95], [9.143, 2.375, 15.728], [4.517, 7.084, 15.979]]}, "run_times": ["melt and quench of 2 cells with the learned potential PET-MAD, 64 runs (166 atoms): 2,293 to 5,733 s each on 4 vCPUs (AMD EPYC, Intel Xeon).", "r²SCAN relaxation, 127 runs (166 atoms): 90 to 1,188 s each on 16 vCPUs (AMD EPYC, Intel Xeon).", "HSE06 single point, 4 runs (166 atoms): 429 to 590 s each on 16 vCPUs (AMD EPYC)."]}